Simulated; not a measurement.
{"formula": "BaFeBr4", "space_group": "I4_122", "property": "effective masses", "method": {"name": "r²SCAN+U+rVV10 without spin–orbit coupling or phonons, as the bare bands' conductivity masses, averaged over each edge's carriers at 300 K", "program": "The DFT code and BoltzTraP2 26.3.1"}, "notes": ["A carrier's mass is the harmonic mean over directions.", "The distance to the next band is the least at one k-point, among the states within 0.1 eV of the edge.", "The moments are held in their order, which a real crystal may have lost at 300 K. Another order, even of nearly the same energy, can halve or double a heavy mass.", "Values are capped at 50 mₑ. A heavier mass is only rough, and the interpolation's noise can make it far too light.", "These masses can depend strongly on the U, and with the same U two codes differed by a quarter in one of our tests. Real carriers in such a crystal may hop as small polarons, which are left out.", "Coordinates of k are in the reciprocal axes of the conventional cell.", "The remaining notes are on the crystal's structure and ground state.", "In our tests on five chlorides and bromides, the gap in r²SCAN with a U was up to 1.5 eV too narrow.", "r²SCAN+U+rVV10 can choose the wrong magnetic order, or give one to a crystal that really has none.", "With a U, an order of the d orbitals can distort a crystal far more than it really does."], "caution": "Some of these results are doubtful; see the notes after them.", "values": {"electron_mass_mₑ": 37, "electron_masses_by_direction_mₑ": {"in the ab plane": 32, "along c": "over 50"}, "electron_density_of_states_mass_mₑ": 11, "effective_density_of_conduction_states_at_300_K_per_cm3": 9.4e+20, "conduction_bottom_at": "Γ", "distance_to_the_next_conduction_band_of_its_spin_eV": 0.21, "hole_mass_mₑ": 13, "hole_masses_by_direction_mₑ": {"in the ab plane": 27, "along c": 6.3}, "hole_density_of_states_mass_mₑ": 10, "effective_density_of_valence_states_at_300_K_per_cm3": 8.1e+20, "valence_top_at": "near k = (0.49, 0.49, 0.44)", "distance_to_the_next_valence_band_of_its_spin_eV": 0.72}, "structure": {"cell": {"a": 10.152, "c": 8.696}, "sites": [["Ba", "4a", 0, 0, 0], ["Fe", "4b", 0, 0, 0.5], ["Br", "16g", 0.0063, 0.1853, 0.3199]], "relaxed_in": "r²SCAN+U+rVV10 (U = 2.5 eV on Fe)", "starting_structure": "a calculated one from the Alexandria database"}, "ground_state": {"method": "r²SCAN+U+rVV10", "program": "dft", "energy_above_hull_meV_per_atom": 90, "magnetic_order": "antiferromagnetic"}, "notes_on_the_results": {"notes": ["Electrons, whose edge lies at Γ: 32.2 mₑ in the ab plane and 53 along c, with a harmonic mean of 37.0. Their density-of-states mass, with all bands and valleys, is 11.2 mₑ. At the edge's own wavevector, the next band of its spin lies 0.40 eV higher. Among the states within 0.1 eV of the edge, that vertical distance falls to about 0.21 eV.", "The remaining notes are on the crystal's structure and ground state.", "The crystal's relaxation began in space group I4_1/amd with 12 atoms in the primitive cell, and didn't keep that symmetry."], "on_the_method": {"known_error": "We have no test on magnets or on bands as narrow as its electrons' and holes', whose masses depend strongly on the functional and the U, and whose real carriers often hop as small polarons."}}, "run_times": {"this_property": ["r²SCAN+U+rVV10 single point with band energies, 5 runs (12 atoms, 5×5×5 k-mesh, spin-polarised): from 9 s (bands at 1 k-point) to 59 s (bands at 320 k-points) on 16 vCPUs (AMD EPYC), summing to 2.8 min.", "BoltzTraP2, band interpolation and Boltzmann transport (12 atoms, 8 bands, 90 irreducible k-points): 5 s on 4 vCPUs (AMD EPYC).", "Together these used 45 vCPU-minutes."]}}